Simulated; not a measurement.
{"formula": "Sr4RhGa", "space_group": "C2/c", "property": "relaxed structure and formation energy", "method": {"name": "r²SCAN", "program": "dft", "known_error": "On alloys and other crystals with few anions or none in our tests, it missed measured formation enthalpies by 0.05 eV per atom and volumes by 1.5% on average. Its competing phases and elements may have used any of our builds. Put on one zero, their energies agreed within 0.13 meV per atom in nine of ten, but about one magnetic run in fifty ended in another state."}, "notes": ["A learned potential took the relaxation's first steps, and DFT finished it. No distortion of lower symmetry was looked for, except any that an order of spins or orbitals brings, so the crystal may be unstable against one.", "The hull is built from a list of measured and predicted phases of these elements, in the same method. Most of those were relaxed by a learned potential and then loosely by DFT, which in a few left the potential's cell as it was.", "In our tests the cohesive energies of 22 transition metals missed by 0.4 eV per atom on average, and a compound carries its elements' errors in proportion.", "The states at the Fermi level are averaged over about 0.1 eV.", "A label such as Sr1 counts that element's sites, in the structure's order.", "The formation energy is relative to fcc Sr (ferromagnetic in r²SCAN, unlike the real metal; the moments lower that metal by about 8 meV per Sr atom), fcc Rh and α-Ga.", "Our list of phases has no other structure of this formula, so none was compared."], "caution": "Some of these results are doubtful; see the notes after them.", "values": {"formation_energy_eV_per_atom": -0.257, "energy_above_hull_meV_per_atom": 92, "cohesive_energy_eV_per_atom": 2.83, "band_gap_eV": 0.0, "states_at_fermi_level_per_eV_per_atom": 0.43, "unenhanced_sommerfeld_coefficient_mJ_per_K2_per_mol_of_atoms": 1.01, "density_g_per_cm3": 4.16, "volume_Å3_per_atom": 34.82, "magnetic_order": "ferromagnetic", "kind_of_order_is_decided_in_this_method": false, "net_moment_μB_per_formula_unit": 0.07, "dimensions_of_bonding": 3, "is_polar": false, "nearest_neighbours_Å": {"Sr–Rh": 3.14, "Sr–Ga": 3.36}, "neighbours": {"Sr1": "2 Rh at 3.14 and 3.16 Å, 2 Ga at 3.36 and 3.42 Å and 8 Sr at 3.66 to 4.05 Å", "Sr2": "2 Rh at 3.14 Å, 2 Ga at 3.39 and 3.44 Å and 8 Sr at 3.66 to 4.05 Å", "Rh": "8 Sr (6 at 3.14 and 2 at 3.16 Å) and 2 Rh at 3.40 Å", "Ga": "8 Sr at 3.36 to 3.44 Å"}, "lowest_mixture_of_other_formulas": [{"formula": "SrRhGa", "space_group": "P4/nmm", "share_of_atoms": 0.5, "formation_energy_eV_per_atom": -0.699, "structure_is_from": "OQMD"}, {"formula": "Sr", "share_of_atoms": 0.5}], "energy_above_that_mixture_meV_per_atom": 92}, "structure": {"cell": {"a": 9.795, "b": 14.404, "c": 6.792, "beta": 119.3}, "sites": [["Sr", "8f", 0.1187, 0.1703, 0.0799], ["Sr", "8f", 0.2101, 0.4373, 0.2927], ["Rh", "4e", 0, 0.0023, 0.25], ["Ga", "4e", 0, 0.6351, 0.25]], "relaxed_in": "r²SCAN", "before_relaxation": {"source": "a calculated one from the Alexandria database", "space_group": "C2/c", "cell": {"a": 9.834, "b": 14.491, "c": 6.8, "beta": 119.09}, "sites": [["Sr", "8f", 0.1184, 0.1703, 0.0797], ["Sr", "8f", 0.2104, 0.4365, 0.2938], ["Rh", "4e", 0, 0.0019, 0.25], ["Ga", "4e", 0, 0.6349, 0.25]]}}, "notes_on_the_results": {"notes": ["The magnetic order is undecided, since the lowest states are too close to rank with confidence. DFT often gives a metal weak moments that the real one lacks, so this one's may not be real."]}, "run_times": {"relaxation_and_ground_state": ["The learned potential PET-MAD, first guess at the structure, which DFT may not use (12 atoms): 16 s on 4 vCPUs (AMD EPYC).", "r²SCAN single point, 2 runs (12 atoms): 17 s (96 k-points, light settings) and 36 s (24 k-points, spin-polarised) on 4 vCPUs (Intel Xeon).", "r²SCAN single point, 10 runs: from 12 s (12 atoms, 96 k-points, spin-polarised, light settings) to 3.7 min (24 atoms, 48 k-points, spin-polarised, light settings) on 16 vCPUs, summing to 10 min.", "r²SCAN relaxation (12 atoms, 90 k-points, spin-polarised, 6 steps): 75 s on 16 vCPUs (Intel Xeon).", "r²SCAN single point with band energies (12 atoms, 240 k-points, bands at 160 k-points, spin-polarised): 2.8 min on 16 vCPUs (Intel Xeon).", "Together these used 3.9 vCPU-hours."]}}